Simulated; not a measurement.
{"formula": "Ag3NbS4", "space_group": "P-43m", "property": "point defect", "of": {"defect": "Ag on Nb's site"}, "method": {"name": "HSE06 supercell at one k-point, with the atoms held where r²SCAN+rVV10 left them after a search in PBEsol, and corrected for its size", "program": "VASP 6.6.1, with our DFT code for the band gap and the permittivities, and pydefect 0.10.1 for the correction"}, "notes": ["Charges from +2 to −4 were calculated, in a supercell of 48 atoms whose images lie 10.4 Å apart. There, at one mean-value k-point, away from Γ, VASP relaxed 27 defect structures with PBEsol, and then, with r²SCAN+rVV10, the best at each charge that the defect held. A relaxation stops, often at its first step in the second functional, once it is predicted to gain under 4 meV more in the first or 8 meV in the second, and that gain is counted. One that runs out of steps may have up to 50 meV left. The size correction (after Kumagai and Oba) uses a static permittivity of 5.2.", "Each charge's spin was chosen at a k-point that splits degenerate levels, and in PBEsol unless another came close there, so a higher one may be the true one. Only the nearest neighbours are listed, so longer bonds may be left out.", "The remaining notes are on the crystal's structure and ground state.", "r²SCAN+rVV10 puts Cu's and Ag's filled d levels too high, so such a compound's gap is typically 0.6 to 1.1 eV too narrow, and can close."], "caution": "Some of these results are doubtful; see the notes after them.", "structure": {"cell": {"a": 5.988}, "sites": [["Ag", "3c", 0, 0.5, 0.5], ["Nb", "1b", 0.5, 0.5, 0.5], ["S", "4e", 0.2741, 0.2741, 0.2741]], "relaxed_in": "r²SCAN+rVV10", "starting_structure": "a calculated one, made by putting other elements into a structure from the Materials Project or the Crystallography Open Database and relaxing it with the learned potential PET-OMat"}, "values": {"host_band_gap_eV": 2.56, "stable_charges": [1, 0, -1, -2, -3], "further_charges_may_be_stable": true, "transition_levels": [{"charges": "+1/0", "above_valence_band_eV": 0.06, "below_conduction_band_eV": 2.5}, {"charges": "0/-1", "above_valence_band_eV": 1.01, "below_conduction_band_eV": 1.55}, {"charges": "-1/-2", "above_valence_band_eV": 1.9, "below_conduction_band_eV": 0.66}, {"charges": "-2/-3", "above_valence_band_eV": 2.45, "below_conduction_band_eV": 0.11}]}, "ground_state": {"method": "r²SCAN+rVV10", "program": "our DFT code", "energy_above_hull_meV_per_atom": 41, "magnetic_order": "none"}, "notes_on_the_results": {"notes": ["VASP then ran HSE06 on six of the defect's structures and on the perfect cell, with the atoms held. Those are the states that were stable in r²SCAN or might become so, with any other spin that lay lowest in PBEsol but that neither of the two could hold, and the hybrid hasn't tested any other charge. The valence-band top is the perfect cell's highest level, moved by r²SCAN's step from its k-point to the true top, and the gap of 2.6 eV is HSE06's by our DFT code.", "As the Fermi level rises through the gap, the defect's charge goes from +1 to 0, then −1, then −2, then −3. (+1/0) lies 0.06 eV above the valence-band top and 2.50 eV below the conduction-band bottom. (0/−1) lies 1.01 eV above the valence-band top and 1.55 eV below the conduction-band bottom. (−1/−2) lies 1.90 eV above the valence-band top and 0.66 eV below the conduction-band bottom. (−2/−3) lies 2.45 eV above the valence-band top and 0.11 eV below the conduction-band bottom.", "Counting from the valence-band top, the study from r²SCAN+rVV10's energies, in the same gap, has (+2/+1) at 0.01 eV; (+1/0) at 0.20 eV; (0/−1) at 0.79 eV; (−1/−2) at 1.89 eV; (−2/−3) at 2.24 eV.", "At a charge of −3, with one unpaired electron and 76% of the atoms' spin on three S and one Ag, it has 3 S at 2.50 to 2.59 Å and 6 Ag at 2.61 to 2.89 Å, where Nb had 4 S at 2.34 Å and 3 Ag at 2.99 Å (of which 1 S is now 4.02 Å away), and lies 0.8 Å off the site, and one S atom has moved 0.9 Å away from the defect's site. At a charge of −2, with two unpaired electrons and 79% of the atoms' spin on four S and one Ag, it has 4 S at 2.58 to 2.61 Å and 6 Ag at 2.77 to 3.01 Å, where Nb had 4 S at 2.34 Å and 5 Ag at 2.99 Å. At a charge of −1, with three unpaired electrons and 78% of the atoms' spin on four S and one Ag, it has 4 S at 2.53 Å and 6 Ag at 2.88 to 2.97 Å, where Nb had 4 S at 2.34 Å and 6 Ag at 2.99 Å. At a charge of 0, with two unpaired electrons and 56% of the atoms' spin on three S, it has 3 S at 2.39 to 2.81 Å and 2 Ag at 2.74 to 2.78 Å, where Nb had 4 S at 2.34 Å (of which 1 S is now 3.07 Å away), and lies 1.2 Å off the site, and 2 Ag atoms have moved 1.2 to 1.4 Å off their sites, and two S have formed a bond of 2.07 Å. At a charge of +1, with three unpaired electrons and 56% of the atoms' spin on four S, it has 4 S at 2.39 to 2.92 Å and 3 Ag at 2.75 to 2.86 Å, where Nb had 4 S at 2.34 Å and 2 Ag at 2.99 Å, and lies 0.7 Å off the site, and 2 S atoms have moved 1.2 Å off their sites, and two S have formed a bond of 2.05 Å.", "Where Ag has a partly filled d or f shell, its levels are less sure, since its structures and spins come from semilocal functionals, and a hybrid too can misplace such a shell. That near the conduction-band bottom, and at so high a charge, (−2/−3) may not lie in the gap at all, given the error of the correction for the cell's size.", "The closed shell at a charge of −4 didn't come out stable, but may be, since in r²SCAN the size correction and the valence-band top's move to HSE06's come to over two thirds of its level's height.", "The level (+1/0) lies so near the valence-band top that the charge +1 may not be stable. HSE06 often makes so wide a gap too narrow, by a few tenths of an eV or, in the widest, by over 2 eV, so levels may lie further from one edge or both than is given, and one just inside the true gap may be missed."], "on_the_method": {"known_error": "This sort of defect wasn't checked systematically, but donors' levels deeper than 0.1 eV were 0.3 eV from measured ones on average, and anion vacancies' 0.5 eV."}}, "run_times": {"this_property": ["Our DFT code, r²SCAN single point, 2 runs (8 atoms): 8 s (54 k-points) and 12 s (256 k-points) on 4 vCPUs (AMD EPYC).", "Our DFT code, r²SCAN single point with band energies, 2 runs (8 atoms, 54 k-points): 11 s (bands at 19 k-points) and 13 s (bands at 13 k-points) on 4 vCPUs (AMD EPYC).", "Our DFT code, HSE06 single point with band energies (8 atoms, 54 k-points, bands at 2 k-points): 43 s on 16 vCPUs (AMD EPYC).", "Our DFT code, r²SCAN single point with band energies (8 atoms, 5×5×5 k-mesh, bands at 4 k-points): 6 s on 4 vCPUs (Intel Xeon).", "Our DFT code, r²SCAN DFPT Γ-point phonons, permittivity and Born charges with their ground state (8 atoms, 5×5×5 k-mesh, further k-points of its own for the field's response): 26 s on 16 vCPUs (AMD EPYC).", "pydefect, finite-size charge corrections, 34 runs: 2 to 5 s each on 4 vCPUs (AMD EPYC), summing to 95 s.", "Its runs, timed or not, include those on the perfect crystal, and the semilocal search for the defect's structures."]}}